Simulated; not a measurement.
{"property": "binding of a point defect to a dislocation", "host": "SiC", "host_structure": "zinc-blende", "dislocation": "perfect screw dislocation", "burgers_vector": "1/2⟨110⟩, 3.08 Å long", "line": "⟨110⟩", "form": "glide set, reconstructed with a double period, which in r²SCAN lies 0.05 eV/Å above the lowest form found", "defect": "V in place of Si", "series": ["Substitutes for Si, and its vacancy, at the perfect screw dislocation (glide set) in 3C-SiC, by defect", "V in place of Si at the dislocations of 3C-SiC, by dislocation"], "definition": "The defect's energy in the perfect crystal less that at its best place found at the core, each over the same cell without it, so that a positive value means attraction. The defect is defined by the atoms added and removed, and may take any shape. The main value has the Fermi level at the middle of each method's own gap, and on each side the charge that HSE06 makes stable there, among those found. The cores' own bands keep their filling.", "cell": "A periodic cell of 576 atoms, 12.3 Å long along the line, has two straight dislocations of opposite sign. Each lies 15 Å from the nearest other, and the cell was strained to cancel its mean stress, except along the line. They were begun undissociated, and the cell is too small for widely split partials. One dislocation takes the defect.", "method": "Plane-wave PAW DFT in our DFT code, at 0 K, with no vibrations or spin–orbit coupling. Every run has a cutoff of 330 eV (the middle of its fade, and below the program's default for many elements) and Gaussian smearing of 0.01 eV. r²SCAN relaxed the structures, at its own lattice. The values in HSE06 and a dielectric-dependent r²SCAN hybrid (15.3% exact exchange, which is 1/ε∞ in r²SCAN) are single points on those. Each supercell's energy follows our DFT code's search for lower electronic states, magnetic ones included. The reference is a perfect supercell of 576 atoms with the same length along the line. Forces are under 0.02 eV/Å, at the k-point (¼, ¼, ¼). Charged cells have Kumagai and Oba's correction, with r²SCAN's static permittivity (a mean of 9.8), and the two cells are aligned by the potential at the atoms farthest from the cores. A charge counts only where our own test finds its carriers bound to the defect, and not spread through the cell or along a core. A carrier that only a hybrid's own relaxation would trap is missed.", "search": "At the core the learned potential PET-OMat made 62 relaxations, from unlike sites and from random leaps. At each charge of the main search another learned potential relaxed 41 starts. DFT relaxed 12 structures: the lowest of those and some sites picked for their strain or bonding, and at other charges its own lowest. The perfect crystal was searched likewise, with 3 in DFT.", "known_errors": "This kind of calculation missed its small check against measurements. In Si, r²SCAN binds neutral O 44% and neutral B 90% more strongly than measured, and neutral Au 53% more weakly, though measurements average over sites. A weaker check of sites, mostly against images of nitride alloys, passed with 9 of 10: in eight cases in GaN, AlN and diamond (four from one experiment) r²SCAN puts the solute on the observed side of the core, as its size alone would, and in GaN it picks the dislocation that gathers more Al, but not the one that gathers more Mg. Binding energies in other hosts, and the charge levels, are unchecked. In 15 repeats, a cell with 1.8 times the atoms changed r²SCAN's binding by 0.025 eV (3%) on average, and by up to 0.08 eV (20%) for a charged dopant in GaAs. In 5, a longer line changed it by 0.016 eV (1%) on average. In 29 random cases, two searches from different seeds, one twice as wide and neither with exchanges of atoms, gave main values within 0.05 eV in 25. For a vacancy and an interstitial in SiC they differed by 0.6 and 0.7 eV (19 and 66%). In 6 cases the energy at some charge differed by over 0.1 eV, so the other charges and the levels are less sure. On 67 bindings in 14 semiconductors, r²SCAN in VASP differed by 0.024 eV (2%) on average, and at most by 0.18 eV (43%), for Cu in InP. That leaves out five in which VASP ended in another spin state, and those in which it gave no value. In 58 tests of r²SCAN, PBEsol and RPBE on small cells, these settings gave forces within 0.5% of those at 600 eV with the default cores.", "charge": {"at_the_core": 0, "in_the_perfect_crystal": 1}, "binding_energy_eV": {"r²SCAN": 0.97, "HSE06": 1.1, "dielectric-dependent r²SCAN hybrid": 1.18}, "agreement": "All find attraction. They span 0.21 eV, or 19% of their mean size.", "by_charge": {"+1": {"r²SCAN at the core": "4 C at 1.84–2.08 Å, 0.0 μB", "r²SCAN in the perfect crystal": "4 C at 1.92 Å, 0.0 μB", "binding_eV": {"r²SCAN": 0.85, "HSE06": 0.83}}, "0": {"r²SCAN at the core": "4 C at 1.98–2.09 Å, 1.0 μB", "r²SCAN in the perfect crystal": "4 C at 1.97 Å, 1.0 μB", "binding_eV": {"r²SCAN": 1.18, "HSE06": 1.14}}, "−1": {"r²SCAN at the core": "4 C at 2.02–2.14 Å, 2.0 μB", "r²SCAN in the perfect crystal": "4 C at 2.01–2.02 Å, 2.0 μB, and metastable, as freeing carriers to a band gains 0.12 eV"}}, "charge_levels": {"about": "Transitions between the charges that count, in eV above the perfect crystal's valence edge, so with no shallow, hydrogen-like ones. HSE06 has only the charges that r²SCAN makes stable in or near its gap, at the core or in the crystal. The core's are given only within the window in which the clean core stays neutral, as judged by the clean array's bands and by opening a bond to trap two carriers.", "r²SCAN": {"crystal's_gap": 1.72, "in_the_perfect_crystal": {"+1/0": 1.07}, "window": [0.28, 1.72], "at_the_core": {"+1/0": 0.74, "0/−1": 1.64}, "binding_eV_with_the_Fermi_level_at_the_window's_ends": [0.85, 1.26]}, "HSE06": {"crystal's_gap": 2.23, "in_the_perfect_crystal": {"+1/0": 1.16, "0/−1": 2.08}, "window": [0.49, 2.23], "at_the_core": {"+1/0": 0.84, "0/−1": 1.87}, "binding_eV_with_the_Fermi_level_at_the_window's_ends": [0.83, 1.35]}}, "by_place": {"about": "r²SCAN's binding at each unlike place that it relaxed, with the charge 0 there and in the perfect crystal.", "columns": ["x from the core's middle (Å)", "y", "the clean site's volume (% over the crystal's)", "nearest atoms", "binding (eV)"], "rows": [[2.0, 0.4, 9.0, "4 C at 1.98–2.09 Å", 1.18], [0.3, -2.0, 9.2, "4 C at 1.98–2.09 Å", 1.13], [1.0, 2.9, 2.7, "4 C at 1.88–2.11 Å", 0.9], [-2.4, -2.0, 3.8, "4 C at 1.92–2.11 Å", 0.79], [-3.4, 0.5, -2.3, "4 C at 1.93–2.01 Å", 0.44], [-0.8, 0.3, 18.1, "3 C at 1.84–2.04 Å", 0.36], [7.5, -7.1, 0.3, "4 C at 1.97 Å", 0.07, "between the dislocations"]]}, "structures_in_r²SCAN": {"about": "Of the main states. Atoms are given in Å from the guest, with z along the line, and at the core y normal to {111}. The crystal's nearest neighbours are 1.89 Å apart. A Löwdin charge depends on its basis, and suits only a comparison of the two places.", "clean_core": {"period_ang": 6.16, "in_6.16_ang_of_line": {"rings_of_3_4_5_or_7_atoms": {"5": 4, "7": 8}, "atoms_without_their_four_usual_neighbours": {"C bonded to 1 C and 3 Si": 2, "Si bonded to 3 C and 1 Si": 2}}, "shortest_and_longest_bonds_ang": {"Si–C": [1.82, 2.04], "C–C": [1.68, 1.68], "Si–Si": [2.52, 2.52]}, "least_and_greatest_bond_angle_deg": [89, 128]}, "at_the_core": {"ang_from_the_core's_middle": 2.0, "clean_site's_Voronoi_volume_percent_over_the_crystal's": 9.0, "clean_site's_neighbours": {"C": 4}, "electron's_potential_energy_at_the_clean_site_over_the_far_atoms'_eV": -0.34, "nearest_atoms": "4 C at 1.98–2.09 Å", "ang_off_its_site": 0.1, "host_atoms_that_moved_over_0.3_bonds": 0, "Lowdin_charge_e": 1.13, "moment_added_to_the_cell_muB": 1.0, "guest's_Hirshfeld_moment_muB": 0.97, "atoms": ["V 0.00 0.00 0.00", "C 0.96 -0.62 1.62", "C 1.08 -0.73 -1.55", "C -0.04 1.95 0.61", "C -1.61 -0.78 -1.08", "Si -2.80 0.15 0.00", "Si -0.97 2.54 -0.85", "Si 0.12 -0.03 -2.94", "Si 1.02 -2.50 1.29", "Si 2.77 0.00 -1.42", "Si 1.75 2.53 0.45", "C -0.02 1.86 -2.52", "Si -1.66 -2.58 -0.63", "Si 2.73 0.03 1.66", "C -1.56 -0.76 -2.70", "Si 0.14 0.02 3.24", "Si 1.05 -2.58 -1.80", "C -0.77 -3.06 1.06"]}, "in_the_perfect_crystal": {"nearest_atoms": "4 C at 1.92 Å", "ang_off_its_site": 0.0, "host_atoms_that_moved_over_0.3_bonds": 0, "Lowdin_charge_e": 1.18, "moment_added_to_the_cell_muB": 0.0, "charge_correction_eV": 0.11, "atoms": ["V 0.00 0.00 0.00", "C 0.00 1.92 0.00", "C -1.81 -0.64 0.00", "C 0.91 -0.64 1.57", "C 0.91 -0.64 -1.57", "Si -0.02 0.01 3.10", "Si -0.02 0.01 -3.10", "Si 0.89 -2.55 1.54", "Si 2.70 0.01 -1.54", "Si 2.70 0.01 1.54", "Si 0.89 -2.55 -1.54", "Si -2.68 0.01 1.56", "Si -0.90 2.53 1.56", "Si -0.90 2.53 -1.56", "Si -1.78 -2.55 0.00", "Si -2.68 0.01 -1.56", "Si 1.81 2.53 0.00"]}}, "run_times": ["r²SCAN relaxation of the host alone in the dipole's cell, with a search for lower electronic states, in our DFT code (576 atoms): 334 s on 16 vCPUs (AMD EPYC).", "a search of a defect's sites and shapes, with the learned potential PET-OMat, 2 runs (576 atoms): 191 to 201 s each on 16 vCPUs (AMD EPYC, Intel Xeon).", "r²SCAN relaxation of the defect in the dipole's cell, with a search for lower electronic states, in our DFT code, 12 runs (576 atoms): 32 to 43 s each on one H100.", "relaxations with a learned potential, and not DFT, 6 runs (576 atoms): 3 to 12 s each on one shared H100.", "HSE06 single point of the defect in the dipole's cell, with a search for lower electronic states, in our DFT code, 3 runs (576 atoms): 57 to 60 s each on one H100.", "HSE06 single point of the host alone in the dipole's cell, with a search for lower electronic states, in our DFT code (576 atoms): 31 s on one H100.", "r²SCAN relaxation of carriers that the clean core traps, in the dipole's cell, with a search for lower electronic states, in our DFT code, 4 runs (576 atoms): 308 to 1,838 s each on 16 vCPUs (AMD EPYC).", "HSE06 single point of carriers that the clean core traps, in the dipole's cell, with a search for lower electronic states, in our DFT code (576 atoms): 28 s on one H200.", "HSE06 single point of carriers that the clean core traps, in the dipole's cell, with a search for lower electronic states, in our DFT code (576 atoms): 31 s on one H100.", "dielectric-dependent r²SCAN hybrid single point of the defect in the dipole's cell, with a search for lower electronic states, in our DFT code (576 atoms): 80 s on one H100.", "dielectric-dependent r²SCAN hybrid single point of the host alone in the dipole's cell, with a search for lower electronic states, in our DFT code (576 atoms): 40 s on one H200.", "r²SCAN relaxation of the host alone in the perfect supercell, with a search for lower electronic states, in our DFT code (576 atoms): 245 s on 16 vCPUs (AMD EPYC).", "r²SCAN relaxation of the defect in the perfect supercell, with a search for lower electronic states, in our DFT code, 3 runs (576 atoms): 24 to 45 s each on one H100.", "HSE06 single point of the defect in the perfect supercell, with a search for lower electronic states, in our DFT code, 3 runs (576 atoms): 36 to 106 s each on one H100.", "HSE06 single point of the host alone in the perfect supercell, with a search for lower electronic states, in our DFT code (576 atoms): 29 s on one H200.", "dielectric-dependent r²SCAN hybrid single point of the defect in the perfect supercell, with a search for lower electronic states, in our DFT code (576 atoms): 45 s on one H100.", "dielectric-dependent r²SCAN hybrid single point of the host alone in the perfect supercell, with a search for lower electronic states, in our DFT code (576 atoms): 36 s on one H200."]}